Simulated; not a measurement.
{"formula": "La5IrS4", "space_group": "I4/mmm", "property": "plasma frequency and Fermi velocity", "method": {"name": "r²SCAN+rVV10", "program": "The DFT code and BoltzTraP2 26.3.1", "known_error": "In our tests on 28 metals, its plasma frequencies missed the measured ones by 13% in the median and were mostly too high, most of all in the magnets Fe and FeSn, at 1.7 and 2.6 times the measured."}, "notes": ["BoltzTraP2 interpolated the bands from 3927 irreducible k-points. The sums over the Fermi surface are at 300 K, without spin–orbit coupling. The plasma frequency is Drude's, unscreened. All electrons are taken to have one mean free path λ, which isn't calculated. Correlations that make electrons heavier are left out."], "values": {"plasma_frequency_eV": 3.25, "rms_fermi_velocity_1e5_m_per_s": 3.97, "resistivity_times_mean_free_path_1e-16_ohm_m2": 21.0, "lowest_plasma_frequency_eV": 2.46, "highest_plasma_frequency_eV": 3.58, "resistivity_times_mean_free_path_along_best_axis_1e-16_ohm_m2": 17.8, "resistivity_times_mean_free_path_along_worst_axis_1e-16_ohm_m2": 32.5}, "structure": {"cell": {"a": 4.173, "c": 29.325}, "sites": [["La", "2a", 0, 0, 0], ["La", "4e", 0, 0, 0.202], ["La", "4e", 0, 0, 0.4032], ["Ir", "2b", 0, 0, 0.5], ["S", "4e", 0, 0, 0.1018], ["S", "4e", 0, 0, 0.3023]], "relaxed_in": "r²SCAN+rVV10", "starting_structure": "a calculated one from the Alexandria database"}, "ground_state": {"method": "r²SCAN+rVV10", "program": "dft", "energy_above_hull_meV_per_atom": 20, "magnetic_order": "none"}, "notes_on_the_results": {"notes": ["The plasma frequency is 3.58 eV in the ab plane and 2.46 along c, with a root mean square of 3.25. On their own k-mesh, these sums have 0.66 states per eV and atom at the Fermi level.", "The resistivity times λ is 17.8 × 10⁻¹⁶ Ω m² in the ab plane and 32.5 along c, with a harmonic mean of 21.0."]}, "run_times": {"this_property": ["r²SCAN+rVV10 single point with band energies, 13 runs (10 atoms, 200 k-points): from 9 s (bands at 40 k-points) to 52 s (bands at 1,380 k-points) on 16 vCPUs (AMD EPYC), summing to 5.9 min.", "BoltzTraP2, band interpolation and Boltzmann transport, 5 runs (10 atoms, 5 bands): from 3 s (40 irreducible k-points) to 15 s (1,380 irreducible k-points) on 4 vCPUs (Intel Xeon), summing to 34 s.", "BoltzTraP2, band interpolation and Boltzmann transport (10 atoms, 5 bands, 3,927 irreducible k-points): 82 s on 32 vCPUs (AMD EPYC).", "Together these used 2.3 vCPU-hours."]}}